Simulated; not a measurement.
{"formula": "Li5Cr2V3O10", "space_group": "P-1", "property": "electric field gradients and quadrupole couplings", "method": {"name": "r²SCAN+U (U = 1 eV on Cr and 1 eV on V)", "program": "dft", "known_error": "In our tests on 74 crystals, none a known magnet or with a U, 83 quadrupole couplings lay typically 10% from the measured ones, but small ones can be far off, and in four salts with nearly degenerate d orbitals Fe's Mössbauer splittings were mostly 1.6 to 3 times too large."}, "notes": ["The gradients are for atoms at rest. Vzz is the tensor's principal value of largest size. A coupling is the size of eQVzz/h, for the isotope's tabulated quadrupole moment Q (Stone, IAEA, INDC(NDS)-0833, 2021). A site's number counts its element's sites in the structure's order.", "The gradients are those of the magnetic state, whose order, uneven filling of the orbitals or slight distortion can give a site a gradient or an asymmetry that the structure's symmetry forbids. Where it makes a site's atoms differ, the largest is given. An NQR line leaves out the hyperfine field of that order, which would split it.", "The remaining notes are on the crystal's structure and ground state.", "In our tests on oxides, the gap in r²SCAN with a U missed measured ones by 0.5 eV on average, and was about as often too wide as too narrow.", "r²SCAN+U can choose the wrong magnetic order, or give one to a crystal that really has none."], "caution": "Some of these results are doubtful; see the notes after them.", "structure": {"cell": {"a": 5.064, "b": 5.053, "c": 7.731, "alpha": 71.2, "beta": 71.16, "gamma": 80.18}, "sites": [["Li", "1a", 0, 0, 0], ["Li", "2i", 0.4847, 0.8804, 0.7293], ["Li", "2i", 0.4997, 0.2848, 0.9178], ["Cr", "2i", 0.0059, 0.4029, 0.19], ["V", "1h", 0.5, 0.5, 0.5], ["V", "2i", 0.0038, 0.8107, 0.39], ["O", "2i", 0.2314, 0.0507, 0.1635], ["O", "2i", 0.2307, 0.636, 0.9537], ["O", "2i", 0.2383, 0.8287, 0.556], ["O", "2i", 0.2359, 0.4442, 0.357], ["O", "2i", 0.2477, 0.2639, 0.7337]], "relaxed_in": "r²SCAN+U (U = 1 eV on Cr and 1 eV on V)", "starting_structure": "a calculated one from the Materials Project"}, "values": {"sites": {"Li1": {"Vzz_1e21_V_per_m2": 0.156, "asymmetry": 0.39, "isotope": "7Li", "quadrupole_coupling_size_MHz": 0.151, "highest_NQR_line_MHz": 0.077}, "Li2": {"Vzz_1e21_V_per_m2": -0.037, "asymmetry": 0.6, "isotope": "7Li", "quadrupole_coupling_size_MHz": 0.035, "highest_NQR_line_MHz": 0.019}, "Li3": {"Vzz_1e21_V_per_m2": -0.089, "asymmetry": 0.6, "isotope": "7Li", "quadrupole_coupling_size_MHz": 0.086, "highest_NQR_line_MHz": 0.046}, "Cr": {"Vzz_1e21_V_per_m2": -0.86, "asymmetry": 0.08, "isotope": "53Cr", "quadrupole_coupling_size_MHz": 3.12, "highest_NQR_line_MHz": 1.56}, "V1": {"Vzz_1e21_V_per_m2": -6.52, "asymmetry": 0.54, "Vzz_axis": "at 72° to its shortest bond (to O)", "isotope": "51V", "quadrupole_coupling_size_MHz": 8.2, "highest_NQR_line_MHz": 1.7}, "V2": {"Vzz_1e21_V_per_m2": -6.38, "asymmetry": 0.31, "Vzz_axis": "towards a neighbouring O", "isotope": "51V", "quadrupole_coupling_size_MHz": 8.03, "highest_NQR_line_MHz": 1.7}, "O1": {"Vzz_1e21_V_per_m2": 1.92, "asymmetry": 0.43, "isotope": "17O", "quadrupole_coupling_size_MHz": 1.19, "highest_NQR_line_MHz": 0.345}, "O2": {"Vzz_1e21_V_per_m2": -4.6, "asymmetry": 0.36, "isotope": "17O", "quadrupole_coupling_size_MHz": 2.85, "highest_NQR_line_MHz": 0.834}, "O3": {"Vzz_1e21_V_per_m2": -2.29, "asymmetry": 0.28, "isotope": "17O", "quadrupole_coupling_size_MHz": 1.42, "highest_NQR_line_MHz": 0.418}, "O4": {"Vzz_1e21_V_per_m2": 3.39, "asymmetry": 0.53, "isotope": "17O", "quadrupole_coupling_size_MHz": 2.1, "highest_NQR_line_MHz": 0.601}, "O5": {"Vzz_1e21_V_per_m2": -1.46, "asymmetry": 0.82, "isotope": "17O", "quadrupole_coupling_size_MHz": 0.905, "highest_NQR_line_MHz": 0.246}}}, "ground_state": {"method": "r²SCAN+U", "program": "dft", "energy_above_hull_meV_per_atom": 33, "magnetic_order": "antiferromagnetic"}, "notes_on_the_results": {"notes": ["By Löwdin's projections, V1's d orbitals hold 3.33 electrons, and dxy + dx²−y² − (dxz + dyz)/2 − dz² is −0.61, with z along the axis of Vzz; V2's d orbitals hold 3.36 electrons, and dxy + dx²−y² − (dxz + dyz)/2 − dz² is −0.65, with z along the axis of Vzz. These counts move charge from anions to cations, so they compare only between sites with like neighbours, and to about 0.03 electron. A positive imbalance makes Vzz more positive, but uneven p orbitals, which aren't counted, often outweigh it.", "Where the asymmetry is near 1, Vzz's sign and axis say little.", "The remaining notes are on the crystal's structure and ground state.", "The electrons with a U may settle in several states, and this is the lowest that a search found in this cell."]}, "run_times": {"this_property": ["r²SCAN+U single point with electric field gradients (40 atoms, 120 k-points, spin-polarised): 2.3 min on 16 vCPUs (Intel Xeon).", "r²SCAN+U single point (40 atoms, 120 k-points, spin-polarised): 2.7 min on 16 vCPUs (Intel Xeon).", "Together these used 80 vCPU-minutes."]}}